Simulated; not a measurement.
{"formula": "AuZnAl", "space_group": "Fddd", "property": "relaxed structure and formation energy", "method": {"name": "r²SCAN", "program": "our DFT code", "known_error": "On alloys and other crystals with few anions or none in our tests, it missed measured formation enthalpies by 0.05 eV per atom and volumes by 1.5% on average. Its competing phases and elements may have used any of our builds. Put on one zero, their energies agreed within 0.13 meV per atom in nine of ten, but about one magnetic run in fifty ended in another state."}, "notes": ["A learned potential took the relaxation's first steps, and DFT finished it. No distortion of lower symmetry was looked for, except any that an order of spins or orbitals brings, so the crystal may be unstable against one.", "The values with spin–orbit coupling rest on a further run, with no atom moved. All the others leave it out. In our tests on six compounds, our DFT code and VASP differed by 0.01 eV per atom on average in the coupling's effect on the formation energy.", "The hull is built from a list of measured and predicted phases of these elements, in the same method. Most of those were relaxed by a learned potential and then loosely by DFT, which in a few left the potential's cell as it was.", "In our tests the cohesive energies of 22 transition metals missed by 0.4 eV per atom on average, and a compound carries its elements' errors in proportion.", "The states at the Fermi level are averaged over about 0.1 eV.", "The formation energy is relative to fcc Au, hcp Zn and fcc Al.", "Our list of phases has no other structure of this formula, so none was compared."], "structure": {"origin_choice": 2, "cell": {"a": 8.525, "b": 8.592, "c": 11.884}, "sites": [["Au", "16f", 0.125, 0.3667, 0.125], ["Zn", "16g", 0.125, 0.125, 0.5059], ["Al", "16g", 0.125, 0.125, 0.2532]], "relaxed_in": "r²SCAN", "before_relaxation": {"source": "a calculated one from the Alexandria database", "space_group": "Fddd", "origin_choice": 2, "cell": {"a": 8.757, "b": 8.791, "c": 11.681}, "sites": [["Au", "16f", 0.125, 0.3649, 0.125], ["Zn", "16g", 0.125, 0.125, 0.506], ["Al", "16g", 0.125, 0.125, 0.2548]]}}, "values": {"formation_energy_eV_per_atom": -0.313, "energy_above_hull_meV_per_atom": 33, "cohesive_energy_eV_per_atom": 3.14, "band_gap_eV": 0.0, "states_at_fermi_level_per_eV_per_atom": 0.31, "unenhanced_sommerfeld_coefficient_mJ_per_K2_per_mol_of_atoms": 0.72, "density_g_per_cm3": 8.83, "volume_Å3_per_atom": 18.13, "magnetic_order": "none", "formation_energy_with_spin_orbit_eV_per_atom": -0.345, "band_gap_with_spin_orbit_eV": 0.0, "states_at_fermi_level_with_spin_orbit_per_eV_per_atom": 0.31, "dimensions_of_bonding": 3, "is_polar": false, "nearest_neighbours_Å": {"Au–Al": 2.58, "Au–Zn": 2.63}, "neighbours": {"Au": "4 Al at 2.58 Å and 4 Zn (2 at 2.63 and 2 at 2.64 Å)", "Zn": "4 Au (2 at 2.63 and 2 at 2.64 Å), 3 Zn (1 at 2.83 and 2 at 3.03 Å) and 3 Al (1 at 3.00 and 2 at 3.03 Å)", "Al": "4 Au at 2.58 Å, 3 Zn (1 at 3.00 and 2 at 3.03 Å) and 3 Al (2 at 3.03 and 1 at 3.05 Å)"}, "lowest_mixture_of_other_formulas": [{"formula": "AuAl2", "space_group": "Fm-3m", "share_of_atoms": 0.4, "formation_energy_eV_per_atom": -0.483, "structure_is_from": "the Materials Project"}, {"formula": "Au2Zn2Al", "space_group": "P2_1/m", "share_of_atoms": 0.333, "formation_energy_eV_per_atom": -0.313, "structure_is_from": "our own calculations"}, {"formula": "AuZn3", "space_group": "Pm-3n", "share_of_atoms": 0.267, "formation_energy_eV_per_atom": -0.18, "structure_is_from": "the Materials Project"}], "energy_above_that_mixture_meV_per_atom": 33}, "notes_on_the_results": {"notes": ["The relaxed crystal is itself among the listed phases, one from Alexandria.", "No lower state came from starting with parallel spins."]}, "run_times": {"relaxation_and_ground_state": ["The learned potential PET-MAD, first guess at the structure, which DFT may not use (12 atoms): 13 s on 4 vCPUs (AMD EPYC).", "Our DFT code, r²SCAN single point, 4 runs (12 atoms): from 10 s (144 k-points, light settings) to 16 s (144 k-points, spin-polarised, light settings) on 4 vCPUs (AMD EPYC), summing to 52 s.", "Our DFT code, r²SCAN single point (12 atoms, 432 k-points): 12 s on 16 vCPUs (AMD EPYC).", "Our DFT code, r²SCAN relaxation (12 atoms, 180 k-points, 5 steps): 12 s on 16 vCPUs (AMD EPYC).", "Our DFT code, r²SCAN single point with band energies (12 atoms, 200 k-points, bands at 193 k-points): 12 s on 16 vCPUs (AMD EPYC).", "Our DFT code, r²SCAN single point with density of states (12 atoms, 5×5×5 k-mesh, 10×10×10 k-mesh for the density of states): 10 s on 16 vCPUs (AMD EPYC).", "Our DFT code, r²SCAN+SOC single point with density of states (12 atoms, 5×5×5 k-mesh, 10×10×10 k-mesh for the density of states): 29 s on 16 vCPUs (AMD EPYC).", "Together these used 24 vCPU-minutes."]}}